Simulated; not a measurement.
{"material": "amorphous Hf₉₀Ge₅Te₅ oxide", "nominal_atomic_percent": {"Ge": 1.67, "Hf": 30.0, "O": 66.67, "Te": 1.67}, "how_its_cells_were_made": "The learned potential PET-MAD-S 1.6 cooled 6 melts of about 100 atoms (starting temperature 4100 to 4500 K) at 90 to 99 K/ps, with its pressure corrected to DFT's, to 45% of their starting temperature, and then to 300 K in a few ps. VASP, in r²SCAN+rVV10 without spin, then relaxed each glass's atoms and volume at 0 K. Springs kept the hot anions from pairing. So fast a quench leaves more disorder than a real glass has, and the composition may really crystallise or unmix.", "cell": "Number 6 of 6. One cell's values scatter about the glass's.", "atoms_in_the_cell": {"Ge": 2, "Hf": 30, "O": 66, "Te": 1}, "structure": {"method": "A learned potential's quench, last relaxed in r²SCAN+rVV10 by our DFT code.", "cubic_cell_side_angstrom": 10.597, "positions_angstrom": {"Ge": [[3.81, 8.84, 1.93], [4.33, 5.49, 3.82]], "Hf": [[4.22, 7.74, 6.76], [2.13, 9.03, 4.52], [2.68, 1.17, 2.45], [8.41, 2.65, 6.37], [10.48, 9.27, 1.92], [3.26, 4.35, 0.73], [4.24, 4.81, 8.41], [8.27, 0.3, 9.49], [7.23, 7.37, 8.34], [7.6, 4.26, 2.92], [1.08, 6.16, 3.17], [6.62, 5.41, 5.79], [1.23, 6.31, 6.92], [2.14, 8.16, 9.66], [10.53, 3.26, 1.03], [2.77, 2.93, 5.42], [5.47, 0.95, 4.05], [9.29, 7.05, 5.03], [5.67, 6.82, 0.65], [5.52, 2.2, 7.24], [3.11, 0.1, 7.53], [7.03, 8.65, 3.44], [0.83, 0.59, 10.03], [7.22, 10.09, 6.34], [10.27, 9.76, 7.12], [10.46, 1.03, 4.36], [7.81, 1.39, 1.81], [7.72, 3.77, 9.7], [4.68, 1.18, 10.26], [0.52, 2.94, 7.82]], "O": [[10.09, 0.84, 8.42], [1.57, 4.31, 6.83], [1.51, 2.12, 3.97], [7.44, 6.63, 4.2], [5.37, 2.98, 9.21], [4.12, 1.35, 5.95], [7.3, 5.64, 9.45], [8.11, 4.11, 4.96], [0.69, 2.69, 9.79], [3.58, 8.8, 8.43], [9.04, 0.54, 5.94], [7.1, 3.39, 1.03], [8.35, 8.91, 5.09], [1.44, 4.56, 1.67], [3.47, 9.48, 5.97], [8.42, 9.28, 8.05], [7.21, 5.95, 1.65], [10.33, 2.59, 5.82], [8.17, 6.44, 6.7], [9.37, 4.65, 0.13], [4.88, 6.63, 5.07], [9.55, 5.61, 2.64], [6.77, 2.31, 3.23], [0.23, 8.02, 3.8], [4.27, 5.61, 2.08], [3.68, 7.78, 0.44], [4.28, 3.8, 6.63], [2.66, 7.76, 2.92], [1.0, 1.5, 1.31], [9.31, 0.25, 2.85], [3.13, 6.36, 7.8], [5.64, 6.24, 7.54], [2.36, 7.33, 5.63], [3.97, 10.47, 1.11], [8.93, 1.96, 0.0], [6.82, 3.82, 7.15], [6.62, 10.5, 2.63], [1.2, 10.32, 3.11], [1.47, 9.46, 0.51], [0.85, 10.29, 5.58], [9.26, 2.87, 2.58], [9.63, 10.03, 0.16], [9.17, 3.49, 8.08], [1.95, 1.75, 7.02], [7.43, 1.32, 7.93], [6.66, 1.46, 5.65], [5.93, 9.67, 4.87], [5.77, 4.5, 4.05], [2.69, 4.23, 9.47], [6.6, 8.11, 10.09], [6.08, 8.64, 7.21], [5.4, 8.08, 2.33], [8.63, 8.25, 2.18], [0.89, 6.88, 8.86], [3.71, 2.45, 1.01], [0.24, 5.73, 4.97], [3.94, 2.24, 3.64], [4.94, 0.54, 8.29], [2.78, 0.85, 9.51], [4.76, 5.37, 10.28], [3.67, 10.1, 3.43], [6.66, 0.68, 0.07], [2.74, 4.84, 4.22], [0.4, 7.2, 1.34], [1.25, 9.69, 8.4], [10.41, 7.82, 6.61]], "Te": [[9.09, 6.56, 0.97]]}}, "density": {"method": "The volume that VASP's r²SCAN+rVV10 gave after the learned potential's quench.", "known_error": "It was 4% from the measured density (root mean square) in 45 oxide glasses and dense films.", "g_per_cm3": 9.33}, "thermal_conductivity": {"method": "Calculated by the harmonic theory of Allen and Feldman, in r²SCAN+rVV10 without spin, by our plane-wave PAW DFT code. That relaxed the cell's atoms again at its volume, to 0.003 eV/Å, and found its force constants by perturbation theory, at 500 eV and Γ. They were interpolated to 4×4×4 wavevectors, with the long-ranged forces of the Born charges. A mode's diffusivity sums its couplings to the others by the heat flux, and we gave that sum's delta function a Gaussian's standard deviation of 1.2 meV, which is four spacings of the lower half of the modes. The modes have Bose–Einstein statistics, and the structure is frozen at every temperature. Anharmonicity, the long free paths of sound waves, any electrons' heat and a film's interfaces are left out.", "known_error": "It usually reads low, and it failed its check on films. For about 55 bulk oxide glasses at room temperature, it gave a median 0.8 of the measured value, and 0.65 to 1.1 for eight in ten. About a quarter of those were measured as diffusivities, which we multiplied by our own heat capacities. For 19 oxide and nitride films the median was 0.8 too, but that range was 0.5 to 1.6, and it predicted the changes between one laboratory's films no better than assuming none. In–Zn and In–Ga–Zn oxides read 0.45 to 0.75, and no oxide of Hf or Zr could be checked. Other temperatures are nearly unchecked, and the cold values can be much lower still, as Si₃N₄'s was at 100 K.", "at_300_k_w_per_m_k": 0.816, "along_x_y_and_z_at_300_k_w_per_m_k": [0.856, 0.781, 0.81], "by_temperature_w_per_m_k": {"100 K": 0.384, "150 K": 0.539, "200 K": 0.661, "250 K": 0.751, "300 K": 0.816, "400 K": 0.897, "500 K": 0.942, "600 K": 0.97}}, "dielectric_response": {"method": "Perturbation theory in r²SCAN+rVV10 by our DFT code, on a shifted 2×2×2 mesh, with the ions' part from the harmonic modes at Γ. One soft mode can dominate that part in a cell.", "known_error": "These weren't themselves checked against measurements. In 356 oxide cells both constants were a median 2% above those of a method in VASP, whose static constant erred by about 25% against measured oxides. That one was 1.6 to 1.8 times too high for five of nine films with much La or Zr, and only 0.4 to 0.6 of the four highest measured constants, those of Nb₂O₅, SrTa₂O₆, LaLuO₃ and a bismuth borate.", "electronic_dielectric_constant": 4.45, "static_dielectric_constant": 21.1, "mean_born_charges_e": {"Ge": 3.93, "Hf": 5.01, "O": -2.47, "Te": 4.66}}, "run_times": ["r²SCAN+rVV10 relaxation, perturbation theory with a field and Allen–Feldman sums in our DFT code (99 atoms): 720 s on 16 vCPUs (AMD EPYC)."]}